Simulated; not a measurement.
{"formula": "MgCuAs", "space_group": "P4/nmm", "property": "lattice thermal conductivity", "of": {"temperature_K": 600}, "method": {"name": "the phonons' Boltzmann equation with three-phonon, four-phonon and isotope scattering, and wave-like tunnelling between branches, on forces from r²SCAN", "program": "The DFT code, phono3py 4.13 and FourPhonon 1.3, with our own scripts for the force constants", "known_error": "In our tests near 300 K, some in PBEsol, crystals that were too anharmonic for this method or had imaginary modes came out at 0.3 to 4 times the measured value."}, "notes": ["The crystal is taken as perfectly ordered, and any mixing of its elements on one kind of site, as in a solid solution, would usually lower the conductivity, and greatly if their masses differ widely.", "Wavevectors q are in the reciprocal axes of the conventional cell.", "The remaining notes are on the crystal's structure and ground state.", "A real form can lie above another if it is made at high pressure or temperature. DFT can also misrank two forms, as r²SCAN puts rutile above anatase, and hcp Co above bcc."], "caution": "Some of these results are doubtful; see the notes after them.", "structure": {"origin_choice": 2, "cell": {"a": 3.961, "c": 6.266}, "sites": [["Mg", "2c", 0.25, 0.25, 0.3209], ["Cu", "2a", 0.75, 0.25, 0], ["As", "2c", 0.25, 0.25, 0.7466]], "relaxed_in": "r²SCAN", "starting_structure": "a calculated one from the Materials Project"}, "values": {"conductivity_W_per_m_K": null}, "ground_state": {"method": "r²SCAN", "program": "dft", "energy_above_hull_meV_per_atom": 22, "magnetic_order": "none"}, "notes_on_the_results": {"notes": ["The conductivity isn't settled, since in displacements as large as thermal motion's at 600 K the cubic forces are 33.5% of the harmonic ones, and we trust force constants of the lattice at rest only up to 30%. The fitted force constants give no imaginary phonon.", "Its phonons' widths are on average 18.0% of their frequencies, counting none as over 100%, where we trust this perturbation theory only up to 8%. Without four-phonon scattering, whose calculated rates are unsure once they are so high, the mean width would be 9.6%. The solution itself came to 0.85 W/(m K), as a mean over directions. That and the figures below may be far off, and count as no values. In our tests, crystals that were too anharmonic mostly came out at 0.4 to 0.9 times their measured conductivities, but CuI at 4 times. The force constants were fitted to the forces in 108 randomly displaced supercells, without the long-range forces of Born charges, for which the crystal's gap in r²SCAN is too narrow.", "By direction, the solution came to 0.85 W/(m K) in the plane of a and b, and 0.85 along c.", "The heat capacity is 2.49 MJ/(m³ K). In displacements as large as classical thermal motion's, the cubic forces are 33% of the harmonic ones. The strongest bonds set that figure, which says little of a loosely held atom. Over all the modes, most of which carry little heat, the phonons' widths are on average 18.0% of their frequencies, and would be 9.6% without four-phonon scattering. Four-phonon collisions make 31% of the scattering of those that carry the heat.", "Half of the heat is carried by phonons below 43 cm⁻¹, and nine tenths below 201, in a spectrum that reaches 301. Half is carried by free paths of over 3.8 nm, in modes that hold 0.53% of the heat capacity. Half is carried by phonons that are faster than 2.5 km/s, and half by those that live longer than 1.8 ps. These medians follow whichever modes still carry the heat, so more scattering can raise them.", "By frequency, in steps of 50 cm⁻¹ from zero, the shares of the heat are 57, 17, 7, 9, 4 and 6%. By branch, counted from the lowest at each wavevector, the first 6 carry 15, 29, 26, 3, 1 and 1%, and the other 12 together 26%.", "These are the 8 modes with the largest shares of the heat on this mesh of 2,025 wavevectors, each with its number of equivalent wavevectors, its frequency, speed and lifetime, and their joint share: branch 3 at q = (1/15, 0, 0), ×4, 29 cm⁻¹, 5.0 km/s, 11 ps, 7.0%; branch 3 at q = (0, 0, 1/9), ×2, 30 cm⁻¹, 5.0 km/s, 17 ps, 5.8%; branch 3 at q = (1/15, 0, 1/9), ×8, 43 cm⁻¹, 4.9 km/s, 4.9 ps, 5.3%; branch 2 at q = (1/15, 0, 0), ×4, 17 cm⁻¹, 3.0 km/s, 20 ps, 4.5%; branch 2 at q = (1/15, 0, 1/9), ×8, 21 cm⁻¹, 2.5 km/s, 16 ps, 4.2%; branch 2 at q = (1/15, 1/15, 1/9), ×8, 30 cm⁻¹, 2.9 km/s, 7.2 ps, 2.4%; branch 2 at q = (1/15, 1/15, 0), ×4, 25 cm⁻¹, 3.0 km/s, 11 ps, 2.1%; branch 3 at q = (1/15, 1/15, 1/9), ×8, 48 cm⁻¹, 4.4 km/s, 2.8 ps, 2.1%. The modes nearest Γ also stand for the longer waves that the mesh misses, so their shares, and those of the lowest frequencies, depend on the mesh. The four-phonon rates are sampled at random, so the lifetime and share of a mode that is scattered mostly that way can be far off.", "It would be 42% higher without four-phonon scattering, the same with one isotope of each element, and the same by relaxation times, which treat every collision as resisting the flow. Tunnelling between modes gives 30% of it, or 0.26 W/(m K), which is left out of the shares of the heat above. Our own correction for the longest sound waves, which phono3py's mesh samples poorly, gives 11% of the conductivity. In grains of 100 nm, whose walls scatter every phonon, it is 0.76 W/(m K), or 89% as much. Of the heat in those grains, tunnelling aside, half is carried below 51 cm⁻¹ and nine tenths below 213, and the lowest three branches carry 64%. With the bulk crystal's tunnelling, the conductivity within such a grain is 0.77 W/(m K) along a, 0.77 along b and 0.72 along c. Tunnelling isn't calculated again for the mean values without four-phonon scattering, with one isotope of each element and in grains, but is held at 0.26 W/(m K).", "By the fitted force constants, the lowest optical mode at Γ is 73 cm⁻¹, moving the atoms mostly perpendicular to c, with 54% of its kinetic energy on Cu and 44% on As; and the lowest mode of the waves that double the cell, at Z, is 47 cm⁻¹, moving the atoms mostly perpendicular to c, with 63% of its kinetic energy on Cu and 28% on As.", "At 600 K its phonons are strongly damped. Heat then also shifts their frequencies, which is left out, and can change the value by a third or more.", "A separate calculation of its harmonic spectrum, by frozen waves, found no imaginary mode at its own wavevectors.", "The remaining notes are on the crystal's structure and ground state.", "Another structure of this formula, in space group Pnma, lies 7 meV per atom below the crystal.", "In r²SCAN, a gap as narrow as this crystal's is often half the real one, or less."]}, "run_times": {"this_property": ["Drawing of randomly displaced supercells: 1 s on 4 vCPUs (Intel Xeon).", "r²SCAN single point, 110 runs: from 8 s (18 atoms, 60 k-points) to 55 s (30 atoms, 56 k-points) on 16 vCPUs (AMD EPYC), summing to 40 min.", "r²SCAN single point, 2 runs (18 atoms, 56 k-points): 34 to 35 s each on 4 vCPUs (AMD EPYC).", "phono3py and FourPhonon, phonon Boltzmann transport with three-phonon scattering and randomly sampled four-phonon processes, after a fit of force constants to given forces (6 atoms, 2,025 three-phonon q-points): 3.2 min on 16 vCPUs (Intel Xeon).", "Together these used 12 vCPU-hours."]}}